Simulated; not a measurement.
{"material": "amorphous SiO₂/largely crystalline HfO₂ with an oxide layer of 75% Li and 25% Na", "family": "dipole layers between amorphous silica and largely crystalline hafnia", "design": {"dopant": "Li", "codopant": "Na", "share": 25}, "added_cations_1e14_per_cm2": {"Li": 5.44, "Na": 1.81}, "method": "Learned potentials made this structure. NEP89 quenched the two films, and PET-MAD relaxed them, and then, with every mass set to 25 u, melted the middle of the stack at 5000 K, held it at 3200 K for 4.5 ps, cooled it to 1400 K in 9 ps and then to 100 K, and relaxed it. r²SCAN at 500 eV (PAW, Γ point, dipole correction) then relaxed it for up to 12 steps, towards 0.12 eV/Å. Atoms tagged 0 stayed where the potentials put them, and those tagged 2 moved as one body. The undoped stacks' and crystalline oxides' values were calculated beforehand in the DFT code, with the same PAW files. A threshold shift is the vacuum step of a blank, which is the same stack with a layer of HfO₂, less this stack's.", "check_against_measurements": "This method missed its check: for six elements, differences between mean shifts were 0.32 V off, where 0.25 was allowed and predicting no change gives 0.44. That supports a large change's direction, and not its size. The other quantities are unchecked. No measured shift was compared for Li. No measured shift was compared for Na.", "limits": "There is no silicon channel, gate metal or fixed charge, and the layer was put at the interface by hand. The potentials have no explicit long-range electrostatics. PET-MAD's energies favour large dipoles more than r²SCAN's do, so it probably exaggerates differences between layers. The slab's free faces can set its gap. The melt's height is fixed by an assumed volume for each oxide, which the added thickness mostly repeats.", "note": "This is one small glass. Its step scatters from glass to glass by 0.6 to 1.2 V, depending on the layer, so only the mean of many is a prediction. A state's shares are as the DFT code divides it among the atoms, and another division would give other shares.", "zero_of_the_shifts": "The blank only adds HfO₂ to HfO₂, which should shift nothing, yet its vacuum step lies 0.26 ± 0.05 V from that of the stack with no layer, for an unknown cause. So the zero of these shifts is unsure by about that much, and those from the blank were mostly more negative than the measured ones.", "threshold_shift_of_all_cells_V": {"mean": -1.028, "standard_error": 0.078, "cells": 127, "mean_from_the_stack_with_no_layer": -0.762}, "r2SCAN": {"vacuum_step_hafnia_less_silica_eV": -0.533, "slab_gap_eV": 4.203, "highest_filled_state_shares": {"O": 0.94, "Si": 0.0, "Hf": 0.05, "Li": 0.01, "Na": 0.0}, "lowest_empty_state_shares": {"O": 0.39, "Si": 0.0, "Hf": 0.61, "Li": 0.0, "Na": 0.0}, "threshold_shift_V": -0.928, "largest_force_left_eV_per_angstrom": 0.092, "dopants": {"Li": {"effective_coordination_number": 2.45, "oxygen_bond_angstrom": 1.911, "share_of_its_oxygens_on_Si": 0.64, "share_of_its_oxygens_on_Hf": 0.57}, "Na": {"effective_coordination_number": 4.03, "oxygen_bond_angstrom": 2.41, "share_of_its_oxygens_on_Si": 1.0, "share_of_its_oxygens_on_Hf": 0.25}}, "Si_O_Si_bridges": 42, "oxygens_on_one_Si": 12, "O_O_bonds": 0}, "structure_from_the_learned_potentials": {"cell_angstrom": [10.5, 10.5, 28.0], "elements": "O Si O O O O O O O O O O O Si Si Si O O Si Si O O O O Si Si O Si Si O Si O Si O O O O Si O Si Si O O O Si O O O O O Si O O O O O O O Si O Si O Si O O Si Si Si Si O O O Hf O O Hf Hf O O O O O O O O O O O O Hf O O O Hf O Hf O O O O O O Hf O Hf O O Hf Hf Hf O O Hf O O O Hf Hf O O O O Hf O Hf Hf O Hf O Hf O Hf O O Hf Hf O O O Hf O O O Hf O Li O Li Na Li Li Li O Na Li O", "tags": "011001110001000011001101111100011001001110000010100101100001111000110011111211222221112122211112112122211122112122221122112121221122211222111212111111111111", "positions_angstrom": [[9.02, 7.674, 6.249], [6.628, 9.772, 14.677], [3.002, 4.654, 9.812], [6.569, 7.898, 8.858], [5.704, 0.952, 7.9], [5.473, 8.719, 11.449], [5.257, 8.934, 14.296], [2.651, 1.892, 9.632], [7.184, 9.766, 6.311], [5.627, 4.313, 5.683], [6.888, 3.154, 7.567], [1.467, 3.447, 11.477], [9.786, 10.264, 6.208], [10.114, 6.482, 6.587], [3.222, 9.884, 6.529], [6.782, 3.162, 5.939], [0.761, 6.65, 14.288], [8.564, 6.145, 14.262], [4.653, 4.762, 6.948], [9.652, 3.538, 6.223], [5.776, 6.149, 10.622], [3.416, 7.146, 10.838], [3.261, 10.345, 8.081], [5.771, 2.703, 9.939], [4.895, 7.223, 11.476], [2.465, 6.21, 9.939], [1.783, 9.92, 10.341], [10.023, 5.573, 14.183], [9.175, 4.836, 8.845], [6.327, 1.685, 5.448], [5.993, 0.391, 6.376], [7.456, 10.005, 10.431], [1.093, 10.296, 11.84], [0.166, 2.249, 6.082], [3.303, 5.57, 6.524], [10.102, 4.812, 12.709], [5.41, 5.811, 7.914], [2.508, 6.942, 6.941], [5.592, 0.842, 11.774], [5.592, 2.472, 11.568], [7.893, 8.605, 9.612], [2.224, 7.022, 8.533], [3.272, 8.268, 6.448], [9.987, 6.098, 8.179], [8.67, 9.215, 6.739], [1.891, 0.118, 5.907], [8.714, 7.699, 10.604], [4.352, 3.371, 7.785], [6.579, 3.279, 12.445], [10.084, 5.055, 5.776], [0.534, 0.724, 6.611], [9.765, 4.277, 10.231], [1.067, 7.062, 6.229], [0.736, 8.894, 12.546], [4.949, 6.65, 12.973], [8.748, 9.251, 8.361], [8.274, 3.358, 5.367], [9.363, 3.619, 7.806], [5.638, 2.512, 8.373], [3.94, 2.884, 11.735], [6.451, 9.991, 11.738], [5.95, 6.624, 15.436], [0.376, 4.652, 11.333], [4.597, 10.316, 5.808], [0.81, 0.624, 8.24], [6.348, 6.304, 9.114], [2.822, 3.191, 10.572], [4.931, 7.341, 14.443], [2.168, 0.381, 9.13], [7.698, 5.417, 9.109], [7.31, 9.835, 13.131], [1.074, 6.053, 10.812], [6.807, 7.652, 17.122], [6.449, 0.77, 15.238], [5.159, 6.538, 17.99], [1.897, 0.795, 22.2], [1.776, 10.118, 18.421], [7.716, 5.932, 17.441], [3.646, 7.194, 22.632], [3.646, 10.001, 22.573], [7.145, 10.003, 22.58], [7.148, 1.944, 22.631], [3.647, 4.752, 22.578], [0.678, 2.115, 14.445], [7.053, 8.714, 18.87], [1.945, 3.749, 16.761], [8.887, 4.798, 20.624], [2.251, 0.638, 12.608], [8.896, 7.519, 20.816], [8.896, 0.797, 22.203], [5.395, 10.046, 20.619], [5.413, 3.225, 16.945], [2.099, 9.047, 16.798], [5.45, 10.163, 18.577], [3.833, 0.845, 18.329], [1.897, 6.046, 22.205], [7.594, 8.87, 15.634], [3.404, 7.191, 15.044], [8.886, 10.047, 20.618], [1.398, 1.344, 17.405], [7.145, 4.754, 22.586], [5.396, 4.798, 20.623], [5.398, 0.796, 22.204], [9.129, 1.115, 16.196], [5.461, 4.635, 18.45], [3.564, 8.82, 18.997], [3.647, 1.942, 22.63], [0.148, 3.382, 21.104], [2.05, 5.419, 15.346], [1.607, 4.848, 18.559], [1.894, 4.794, 20.622], [2.554, 6.096, 17.265], [3.649, 8.632, 21.101], [1.898, 2.267, 20.813], [5.397, 7.519, 20.819], [1.894, 10.042, 20.617], [3.556, 7.829, 17.199], [8.961, 4.733, 18.463], [0.145, 10.001, 22.57], [0.148, 7.194, 22.63], [3.502, 1.694, 15.262], [2.815, 4.265, 14.039], [0.147, 8.631, 21.1], [3.625, 3.786, 18.886], [7.147, 3.387, 21.107], [2.521, 2.268, 13.714], [7.148, 7.195, 22.633], [3.648, 3.383, 21.104], [0.027, 5.968, 18.375], [7.346, 1.906, 16.633], [0.149, 1.942, 22.629], [8.896, 6.048, 22.208], [5.399, 2.269, 20.818], [7.157, 3.756, 19.039], [0.059, 2.482, 16.316], [5.398, 6.047, 22.208], [8.897, 2.271, 20.816], [0.146, 4.752, 22.576], [5.209, 9.014, 16.936], [3.459, 2.342, 17.097], [6.945, 0.886, 18.207], [1.897, 7.516, 20.815], [0.174, 9.185, 18.983], [7.146, 8.636, 21.104], [8.723, 3.49, 16.838], [9.247, 0.484, 10.119], [0.092, 4.56, 15.328], [10.471, 7.77, 11.196], [9.217, 8.459, 13.865], [1.758, 8.234, 13.975], [7.438, 5.422, 15.515], [8.872, 9.867, 18.769], [10.27, 0.692, 11.592], [7.506, 5.266, 12.257], [9.877, 1.598, 13.141], [0.132, 3.452, 18.903]]}, "structure_after_r2SCAN": {"cell_angstrom": [10.5, 10.5, 28.0], "elements": "O Si O O O O O O O O O O O Si Si Si O O Si Si O O O O Si Si O Si Si O Si O Si O O O O Si O Si Si O O O Si O O O O O Si O O O O O O O Si O Si O Si O O Si Si Si Si O O O Hf O O Hf Hf O O O O O O O O O O O O Hf O O O Hf O Hf O O O O O O Hf O Hf O O Hf Hf Hf O O Hf O O O Hf Hf O O O O Hf O Hf Hf O Hf O Hf O Hf O O Hf Hf O O O Hf O O O Hf O Li O Li Na Li Li Li O Na Li O", "tags": "011001110001000011001101111100011001001110000010100101100001111000110011111211222221112122211112112122211122112122221122112121221122211222111212111111111111", "positions_angstrom": [[9.02, 7.674, 6.249], [6.311, 9.893, 14.593], [2.898, 4.645, 9.766], [6.569, 7.898, 8.858], [5.704, 0.952, 7.9], [5.399, 8.706, 11.374], [4.968, 9.017, 14.197], [2.624, 1.899, 9.636], [7.184, 9.766, 6.311], [5.627, 4.313, 5.683], [6.888, 3.154, 7.567], [1.417, 3.474, 11.502], [9.786, 10.264, 6.208], [10.114, 6.482, 6.587], [3.222, 9.884, 6.529], [6.782, 3.162, 5.939], [0.468, 6.768, 14.243], [8.28, 6.251, 14.06], [4.653, 4.762, 6.948], [9.652, 3.538, 6.223], [5.732, 6.146, 10.61], [3.35, 7.14, 10.808], [3.261, 10.345, 8.081], [5.799, 2.73, 9.927], [4.818, 7.217, 11.445], [2.396, 6.201, 9.931], [1.739, 9.949, 10.352], [9.743, 5.687, 14.092], [9.175, 4.836, 8.845], [6.327, 1.685, 5.448], [5.993, 0.391, 6.376], [7.396, 10.014, 10.407], [0.967, 10.386, 11.8], [0.166, 2.249, 6.082], [3.303, 5.57, 6.524], [9.978, 4.863, 12.672], [5.41, 5.811, 7.914], [2.508, 6.942, 6.941], [5.418, 0.825, 11.633], [5.524, 2.459, 11.538], [7.876, 8.618, 9.613], [2.224, 7.022, 8.533], [3.272, 8.268, 6.448], [9.987, 6.098, 8.179], [8.67, 9.215, 6.739], [1.891, 0.118, 5.907], [8.684, 7.714, 10.609], [4.352, 3.371, 7.785], [6.577, 3.153, 12.444], [10.084, 5.055, 5.776], [0.534, 0.724, 6.611], [9.757, 4.245, 10.211], [1.067, 7.062, 6.229], [0.595, 9.018, 12.56], [4.79, 6.678, 12.951], [8.748, 9.251, 8.361], [8.274, 3.358, 5.367], [9.363, 3.619, 7.806], [5.638, 2.512, 8.373], [3.927, 2.978, 11.687], [6.323, 10.008, 11.657], [5.696, 6.741, 15.398], [0.314, 4.673, 11.34], [4.597, 10.316, 5.808], [0.81, 0.624, 8.24], [6.348, 6.304, 9.114], [2.768, 3.204, 10.575], [4.668, 7.42, 14.394], [2.168, 0.381, 9.13], [7.698, 5.417, 9.109], [7.103, 9.914, 13.098], [1.009, 6.07, 10.812], [6.427, 7.827, 17.072], [6.073, 0.901, 15.097], [4.8, 6.648, 17.884], [1.38, 0.952, 22.129], [1.287, 10.207, 18.323], [7.582, 6.291, 17.314], [3.129, 7.351, 22.561], [3.128, 10.158, 22.502], [6.627, 10.16, 22.509], [6.63, 2.101, 22.56], [3.129, 4.909, 22.507], [0.244, 2.19, 14.428], [6.571, 8.906, 18.826], [1.504, 3.866, 16.706], [8.369, 4.955, 20.553], [2.081, 0.784, 12.565], [8.378, 7.676, 20.746], [8.378, 0.954, 22.132], [4.878, 10.203, 20.548], [4.872, 3.355, 16.898], [1.655, 9.138, 16.679], [4.969, 10.306, 18.503], [3.31, 0.94, 18.319], [1.379, 6.203, 22.134], [7.247, 9.038, 15.609], [3.132, 7.256, 14.982], [8.368, 10.204, 20.547], [0.911, 1.46, 17.351], [6.627, 4.911, 22.515], [4.878, 4.955, 20.552], [4.88, 0.954, 22.133], [8.65, 1.283, 16.25], [4.907, 4.751, 18.396], [3.063, 8.911, 18.918], [3.129, 2.099, 22.559], [-0.37, 3.54, 21.034], [1.719, 5.515, 15.312], [1.13, 4.976, 18.498], [1.377, 4.951, 20.551], [2.173, 6.199, 17.237], [3.131, 8.789, 21.03], [1.38, 2.424, 20.742], [4.879, 7.676, 20.748], [1.376, 10.2, 20.546], [3.138, 7.963, 17.128], [8.488, 4.914, 18.389], [-0.373, 10.158, 22.499], [-0.37, 7.351, 22.559], [3.066, 1.736, 15.278], [2.475, 4.339, 14.025], [-0.37, 8.788, 21.029], [3.104, 3.884, 18.861], [6.629, 3.544, 21.036], [2.096, 2.357, 13.749], [6.63, 7.352, 22.562], [3.13, 3.54, 21.033], [-0.399, 6.123, 18.414], [6.844, 2.088, 16.516], [-0.369, 2.1, 22.558], [8.378, 6.205, 22.137], [4.881, 2.426, 20.747], [6.655, 3.996, 18.942], [-0.424, 2.646, 16.297], [4.88, 6.204, 22.137], [8.379, 2.428, 20.745], [-0.372, 4.909, 22.504], [4.765, 9.162, 16.861], [2.956, 2.43, 17.084], [6.37, 1.103, 18.095], [1.379, 7.674, 20.744], [-0.327, 9.32, 18.894], [6.629, 8.793, 21.033], [8.186, 3.715, 16.697], [9.139, 0.555, 10.027], [-0.285, 4.702, 15.298], [10.413, 7.802, 11.27], [8.951, 8.544, 13.874], [1.51, 8.391, 14.067], [7.273, 5.624, 15.495], [8.406, 10.004, 18.699], [10.15, 0.77, 11.493], [7.313, 5.214, 12.213], [9.516, 1.618, 13.027], [-0.381, 3.58, 18.749]]}, "run_times": ["melt and quench of 2 cells with the learned potential PET-MAD, 64 runs (156 atoms): 2,222 to 4,991 s each on 4 vCPUs (AMD EPYC, Intel Xeon).", "r²SCAN relaxation, 127 runs (156 atoms): 95 to 758 s each on 16 vCPUs (AMD EPYC, Intel Xeon).", "HSE06 single point, 4 runs (156 atoms): 324 to 595 s each on 16 vCPUs (AMD EPYC, Intel Xeon)."]}